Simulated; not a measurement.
{"formula": "EuFe4Al8", "space_group": "I4/mmm", "property": "shifts of the vibrations at Γ with pressure", "method": {"name": "harmonic modes at Γ, from force constants by displacements in r²SCAN, in cells with 2% less and more volume, with the shape and atoms relaxed, in the same magnetic order", "program": "The DFT code, with our own scripts for the modes and their slopes", "known_error": "In our only test on a metal, Sb, the slope was nearly twice the measured one, while in 14 insulators without moments, half of 62 measured slopes, all under 10 cm⁻¹ per GPa, were met within 0.4."}, "notes": ["A Grüneisen parameter is −d ln ν/d ln V, and a slope is that times the frequency over the bulk modulus, both at zero pressure and 0 K.", "In our tests, two codes' Grüneisen parameters differed by up to 0.15 for lines above 170 cm⁻¹, and mostly by up to 0.4 for those from 90 to 150, and none under 90 was compared. For a line near 90 cm⁻¹ that pressure softens fast, they were −5.9 and −4.4.", "In our tests on 20 non-magnetic metals in r²SCAN, 1.5 times the k-points along each axis changed the highest line's Grüneisen parameter by 3% or less in 18, and by 10 and 14% in the other two.", "The k-points can move a metal's low modes far: in our tests a denser mesh raised one by half in one metal, and made a large imaginary one real in another.", "The remaining notes are on the crystal's structure and ground state.", "r²SCAN puts Eu's filled 4f levels too high, which narrows the gap of a compound of divalent Eu or closes it, and its volume can be 5% too small. It also binds trivalent Eu too weakly, by about 0.6 eV for each Eu atom beyond its usual error, in our test against measurement.", "r²SCAN can give a metal moments that are too large, or that the real one lacks, and can choose the wrong order."], "caution": "Some of these results are doubtful; see the notes after them.", "values": {"highest_mode_slope_cm-1_per_GPa": 5.8, "highest_mode_gruneisen_parameter": 1.62, "least_gruneisen_parameter_of_modes_from_50_cm-1": 0.78, "modes": [{"frequency_cm-1": 127, "symmetry": "Eu", "allowed_in": "infrared", "gruneisen_parameter": 1.5, "slope_cm-1_per_GPa": 1.8, "kinetic_energy_and_motion": "Eu 64%, Fe 24%"}, {"frequency_cm-1": 128, "symmetry": "A2u", "allowed_in": "infrared", "gruneisen_parameter": 1.7, "slope_cm-1_per_GPa": 2.1, "kinetic_energy_and_motion": "Eu 70%, Fe 24%"}, {"frequency_cm-1": 154, "symmetry": "B1u", "allowed_in": "neither Raman nor infrared", "gruneisen_parameter": 1.1, "slope_cm-1_per_GPa": 1.6, "kinetic_energy_and_motion": "Fe 100%"}, {"frequency_cm-1": 173, "symmetry": "Eg", "allowed_in": "Raman", "gruneisen_parameter": 1.53, "slope_cm-1_per_GPa": 2.6, "kinetic_energy_and_motion": "Al 100%"}, {"frequency_cm-1": 183, "symmetry": "B1u", "allowed_in": "neither Raman nor infrared", "gruneisen_parameter": 1.52, "slope_cm-1_per_GPa": 2.7, "kinetic_energy_and_motion": "Fe 100%"}, {"frequency_cm-1": 184, "symmetry": "B2u", "allowed_in": "neither Raman nor infrared", "gruneisen_parameter": 1.46, "slope_cm-1_per_GPa": 2.6, "kinetic_energy_and_motion": "Al 100%"}, {"frequency_cm-1": 190, "symmetry": "A1u", "allowed_in": "neither Raman nor infrared", "gruneisen_parameter": 2.04, "slope_cm-1_per_GPa": 3.8, "kinetic_energy_and_motion": "Fe 100%"}, {"frequency_cm-1": 206, "symmetry": "B1g", "allowed_in": "Raman", "gruneisen_parameter": 0.78, "slope_cm-1_per_GPa": 1.6, "kinetic_energy_and_motion": "Al 100%"}, {"frequency_cm-1": 207, "symmetry": "A2u", "allowed_in": "infrared", "gruneisen_parameter": 1.23, "slope_cm-1_per_GPa": 2.5, "kinetic_energy_and_motion": "Al 50%, Fe 47%"}, {"frequency_cm-1": 208, "symmetry": "Eu", "allowed_in": "infrared", "gruneisen_parameter": 1.15, "slope_cm-1_per_GPa": 2.3, "kinetic_energy_and_motion": "Fe 93%"}, {"frequency_cm-1": 229, "symmetry": "Eu", "allowed_in": "infrared", "gruneisen_parameter": 1.75, "slope_cm-1_per_GPa": 3.9, "kinetic_energy_and_motion": "Al 79%, Fe 20%"}, {"frequency_cm-1": 233, "symmetry": "B2u", "allowed_in": "neither Raman nor infrared", "gruneisen_parameter": 1.01, "slope_cm-1_per_GPa": 2.3, "kinetic_energy_and_motion": "Fe 97%"}, {"frequency_cm-1": 238, "symmetry": "B2g", "allowed_in": "Raman", "gruneisen_parameter": 2.26, "slope_cm-1_per_GPa": 5.2, "kinetic_energy_and_motion": "Al 100%"}, {"frequency_cm-1": 249, "symmetry": "Eu", "allowed_in": "infrared", "gruneisen_parameter": 1.06, "slope_cm-1_per_GPa": 2.6, "kinetic_energy_and_motion": "Fe 57%, Al 39%"}, {"frequency_cm-1": 254, "symmetry": "A2u", "allowed_in": "infrared", "gruneisen_parameter": 1.37, "slope_cm-1_per_GPa": 3.4, "kinetic_energy_and_motion": "Fe 86%"}, {"frequency_cm-1": 254, "symmetry": "A2g", "allowed_in": "neither Raman nor infrared", "gruneisen_parameter": 1.58, "slope_cm-1_per_GPa": 3.9, "kinetic_energy_and_motion": "Al 100%"}, {"frequency_cm-1": 259, "symmetry": "A1g", "allowed_in": "Raman", "gruneisen_parameter": 1.66, "slope_cm-1_per_GPa": 4.2, "kinetic_energy_and_motion": "Al 100%"}, {"frequency_cm-1": 267, "symmetry": "Eu", "allowed_in": "infrared", "gruneisen_parameter": 1.37, "slope_cm-1_per_GPa": 3.6, "kinetic_energy_and_motion": "Al 65%, Fe 30%"}, {"frequency_cm-1": 306, "symmetry": "B1g", "allowed_in": "Raman", "gruneisen_parameter": 1.41, "slope_cm-1_per_GPa": 4.2, "kinetic_energy_and_motion": "Al 100%"}, {"frequency_cm-1": 308, "symmetry": "A1g", "allowed_in": "Raman", "gruneisen_parameter": 1.35, "slope_cm-1_per_GPa": 4.0, "kinetic_energy_and_motion": "Al 100%"}, {"frequency_cm-1": 309, "symmetry": "A2g", "allowed_in": "neither Raman nor infrared", "gruneisen_parameter": 1.42, "slope_cm-1_per_GPa": 4.3, "kinetic_energy_and_motion": "Al 100%"}, {"frequency_cm-1": 322, "symmetry": "Eu", "allowed_in": "infrared", "gruneisen_parameter": 1.47, "slope_cm-1_per_GPa": 4.6, "kinetic_energy_and_motion": "Al 83%, Fe 17%"}, {"frequency_cm-1": 327, "symmetry": "B2g", "allowed_in": "Raman", "gruneisen_parameter": 2.09, "slope_cm-1_per_GPa": 6.6, "kinetic_energy_and_motion": "Al 100%"}, {"frequency_cm-1": 338, "symmetry": "Eg", "allowed_in": "Raman", "gruneisen_parameter": 1.37, "slope_cm-1_per_GPa": 4.5, "kinetic_energy_and_motion": "Al 100%"}, {"frequency_cm-1": 346, "symmetry": "A2u", "allowed_in": "infrared", "gruneisen_parameter": 1.38, "slope_cm-1_per_GPa": 4.6, "kinetic_energy_and_motion": "Al 94%"}, {"frequency_cm-1": 348, "symmetry": "B2u", "allowed_in": "neither Raman nor infrared", "gruneisen_parameter": 1.41, "slope_cm-1_per_GPa": 4.8, "kinetic_energy_and_motion": "Al 97%"}, {"frequency_cm-1": 370, "symmetry": "Eu", "allowed_in": "infrared", "gruneisen_parameter": 1.62, "slope_cm-1_per_GPa": 5.8, "kinetic_energy_and_motion": "Al 79%, Fe 21%"}], "bulk_modulus_GPa": 103, "percent_change_of_axes_for_1_percent_of_volume": {"a": 0.33, "c": 0.34}}, "structure": {"cell": {"a": 8.8, "c": 5.015}, "sites": [["Eu", "2a", 0, 0, 0], ["Fe", "8f", 0.25, 0.25, 0.25], ["Al", "8i", 0.3421, 0, 0], ["Al", "8j", 0.2747, 0.5, 0]], "relaxed_in": "r²SCAN", "starting_structure": "a calculated one from the Materials Project"}, "ground_state": {"method": "r²SCAN", "program": "dft", "energy_above_hull_meV_per_atom": 0, "magnetic_order": "ferrimagnetic"}, "notes_on_the_results": {"notes": ["If it's really a metal, free electrons largely hide the infrared lines.", "A separate calculation of its harmonic spectrum, by frozen waves, found no imaginary mode at its own wavevectors."]}, "run_times": {"this_property": ["r²SCAN relaxation in a fixed cell, 5 runs (13 atoms, 500 k-points, spin-polarised): from 18 s (2 steps) to 29 s (4 steps) on 16 vCPUs (AMD EPYC), summing to 1.9 min.", "r²SCAN finite-difference Γ-point phonons with their ground state, 3 runs (13 atoms, 500 k-points, spin-polarised): 9.6 to 11 min each on 16 vCPUs (Intel Xeon), summing to 32 min.", "Together these used 9.1 vCPU-hours."]}}